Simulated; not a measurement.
{"formula": "(N2H6)(H2PO4)2", "space_group": "P2_1/c", "property": "spin–orbit splittings at the band edges", "method": {"name": "r²SCAN with spin–orbit coupling", "program": "dft", "known_error": "In our tests on 11 semiconductors with no atom heavier than tellurium, r²SCAN's split-off energies were typically 5% under the measured ones (in Carrier and Wei, arXiv:cond-mat/0403409), while its gaps are usually too narrow, and its spin splittings have had only one test against measurement (Sakano et al., arXiv:1205.3005)."}, "notes": ["The bands, and so the gap, were made self-consistent with spin–orbit coupling, with no atom moved.", "The crystal has an inversion, which with time reversal keeps every level twofold, so no band's spins are split.", "Coordinates of k are in the reciprocal axes of the conventional cell.", "The remaining notes are on the crystal's structure and ground state.", "In a crystal of molecules, the gap in r²SCAN+rVV10 was typically 35 to 45% narrower than by G₀W₀ in our tests."], "values": {"r²SCAN_gap_without_the_coupling_eV": 6.62, "r²SCAN_gap_with_the_coupling_eV": 6.61, "valence_top_at": "zone-boundary point k = (0.5, 0.5, −0.5)", "conduction_bottom_at": "Γ", "valence_spin_splitting_meV": 0, "valence_spin_splitting_coefficient_α_eV_Å": 0, "conduction_spin_splitting_meV": 0, "conduction_spin_splitting_coefficient_α_eV_Å": 0}, "structure": {"cell": {"a": 4.416, "b": 7.878, "c": 10.602, "beta": 100.65}, "sites": [["N", "4e", -0.0139, 0.0828, 0.027], ["H", "4e", 0.0548, 0.5476, 0.1382], ["H", "4e", 0.0432, 0.0729, 0.127], ["H", "4e", 0.1452, 0.16, 0.9904], ["H", "4e", 0.2406, 0.6253, 0.5034], ["H", "4e", 0.3425, 0.6557, 0.7995], ["P", "4e", 0.4847, 0.1627, 0.3249], ["O", "4e", 0.2333, 0.5676, 0.0936], ["O", "4e", 0.2224, 0.036, 0.2852], ["O", "4e", 0.415, 0.723, 0.3032], ["O", "4e", 0.4077, 0.1873, 0.9012]], "relaxed_in": "r²SCAN+rVV10", "starting_structure": "a measured one from the Crystallography Open Database"}, "ground_state": {"method": "r²SCAN+rVV10", "program": "dft", "energy_above_hull_meV_per_atom": 63, "magnetic_order": "none"}, "notes_on_the_results": {"notes": ["Without the coupling, neither edge is a threefold level that lies clear of the other bands, so no split-off energy is given."]}, "run_times": {"this_property": ["r²SCAN single point (44 atoms, 30 k-points): 9 s on 4 vCPUs (AMD EPYC).", "r²SCAN single point (44 atoms, 120 k-points): 15 s on 16 vCPUs (Intel Xeon).", "r²SCAN single point with band energies, 2 runs (44 atoms, 30 k-points): 9 s (bands at 21 k-points) and 15 s (bands at 71 k-points) on 16 vCPUs (Intel Xeon).", "r²SCAN+SOC single point with band energies (44 atoms, 30 k-points, with a search for the band edges over many further k-points): 20 s on 16 vCPUs (Intel Xeon).", "Together these used 16 vCPU-minutes."]}}